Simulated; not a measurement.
{"fragment": "Ru(dmpd)", "formula": "RuC7H11", "covered_by": "O*, 18 in the cell, or 13.3 a nm²", "abbreviations": {"dmpd": "2,4-dimethylpentadienyl, C7H11"}, "face": "Ru(10-15)", "about": "Part of a network of reactions for the thermal atomic layer deposition of Ru on itself. The slab was cut from the crystal at rev-vdW-DF2's lattice (a = 2.711, c = 4.276 Å), and is 7.2 Å thick, with its lowest 50% of atoms held. It has narrow (0001) terraces, between steps of both close-packed sorts. In rev-vdW-DF2's tests of this slab with Cl, CO and an adatom, a finer k-mesh than the energies' moved an energy of adsorption by up to 0.01 eV (0.6%), a wider cell (where the site was the same) by 0.01 eV (0.6%), and more held layers by 0.13 eV (7.0%), where the percentages are of those energies' mean size.", "method": "Plane-wave PAW DFT in our DFT code. rev-vdW-DF2 made the structures and vibrations, from starts that learned potentials proposed, and r²SCAN+rVV10, optB88-vdW and RPBE are single points on those structures. optB88-vdW is close kin to rev-vdW-DF2, so their agreement shows little. RPBE has no dispersion, so it binds large fragments too weakly, to the slab and to each other. A star marks what is adsorbed. Energies are electronic, with no zero-point energy unless they say so. PET-MAD ran with D3 dispersion. The slab is Ru80, with its lowest 40 atoms held, in a cell of 1.35 nm² by 25 Å, with a dipole correction. Its k-mesh is 2×2 shifted for structures and 3×3 for energies, which are extrapolated from a Gaussian smearing of 0.2 eV. Each energy had a search for lower electronic states. rev-vdW-DF2's also tested for a magnet, and the other methods have spin only where it found one. In a bond or a structure the slab's atoms are marked (s) and the layer's (l), and z is from the slab's highest atom under the layer alone. Atoms count as bonded within 1.22 times the sum of their covalent radii plus 0.1 Å, and hollows of different stacking aren't told apart. Wavenumbers are with the slab held still, so by the reduced mass the stretch of a bond to one of its atoms is too low, by up to about half where that atom is much the lighter. The layer is held still too, so the stretch of a heavy atom's bond to one of its light atoms can be several times too low. The layer's copies are spectators, and whatever the equation names is added to them. Every structure has that same count, which stay whole on the slab but are arranged anew, and its energy is taken against the layer alone, as its own search arranged it, which needn't be the lowest way. What is added can squeeze the spectators into the rest of a small cell, which can cost more than on a wide face at this coverage. Only a metal atom that is added, bare or in a complex, may bond to spectators, and not if one of its ligands is their like. Any other bond to one counts as another species, and so as another step. Whether such a layer would form, or last at a process's temperature, isn't tested here.", "the_layer_alone_in_rev-vdW-DF2": {"copies_by_their_bonds": {"O to 3 Ru": 13, "O to 2 Ru": 5}}, "known_errors": ["Against 9 binding energies of H, O and small molecules on Ru, Rh and Ir, derived from measurements, the mean absolute error was 0.33 eV (29% of the mean size) in rev-vdW-DF2, 0.49 (43%) in r²SCAN+rVV10, 0.33 (29%) in optB88-vdW and 0.29 (25%) in RPBE. In rev-vdW-DF2, all of them were too strong. RPBE's error is mostly that of NH₃ and two alkanes, which it binds too weakly or not at all. In rev-vdW-DF2, 7 differences between them of over 0.2 eV (0.61 on average) were 25% off, and 100% had the right sign. So rev-vdW-DF2 missed our pass mark (0.2 eV and 25%, with differences under 50% off and 85% right in sign). Trends between faces are barely tested. No measured case had a halogen, a precursor or a large ligand, or was on Mo or a compound.", "In all 26 whole reactions that were checked against tabulated enthalpies (of metal halides, carbonyls and RuO₄), all four methods put the way from the gaseous precursor to the film too far uphill, by a mean 1.6 to 1.9 eV a molecule (47% to 57% of the mean size). Their spread doesn't show this error, and how it's shared among the steps is unknown.", "That check is of clean faces. Among spectators only two values were checked, water's binding among O on Ru and CO's barrier to burning among O on Rh (with 0.44 of a layer, against the measured 0.5), and the mean absolute error was 0.18 eV (20% of the mean size) in rev-vdW-DF2, 0.33 (37%) in r²SCAN+rVV10, 0.18 (21%) in optB88-vdW and 0.27 (30%) in RPBE. These are too few for a pass.", "A lower arrangement may exist. A fragment that is no step's reactant has seldom had such a start.", "Of 161 random states and tops on covered faces, a search twice as long from another seed found one lower by over 0.1 eV for 29 (18%), by 1.12 eV at most, and only a higher one for 25. It found one for 1 of the 2 that had none.", "In 14 random cases with no spin in the narrower cells, VASP's r²SCAN+rVV10 gave the saddles' heights over their two ends within 0.008 eV of this program's on average (1.0% of their mean size), and 0.04 eV at worst."], "search": "The learned potential PET-MAD relaxed 64 starts, and then 96 changes to the lowest. Some were set aside, as two spectators came within bonding distance (7 starts); it broke up (1 start). Another learned potential relaxed the lowest again. DFT relaxed 5 of the proposed structures.", "reaction": "Ru(solid) + 7 CH4(g) → Ru(dmpd)* + 8.5 H2(g)", "its_energy_eV": {"covered": {"rev-vdW-DF2": 5.82, "r²SCAN+rVV10": 6.4, "optB88-vdW": 5.53, "RPBE": 8.1, "range": "2.57 eV, 40% of their mean size (0.87 eV without RPBE)", "signs": "agree"}, "clean": {"rev-vdW-DF2": 3.85, "r²SCAN+rVV10": 4.25, "optB88-vdW": 3.84, "RPBE": 6.37}}, "rise_from_the_clean_face_eV": {"rev-vdW-DF2": 1.97, "r²SCAN+rVV10": 2.15, "optB88-vdW": 1.69, "RPBE": 1.73, "range": "0.46 eV, 24% of their mean size (0.46 eV without RPBE)", "signs": "agree"}, "in_rev-vdW-DF2": {"bonded": "Ru to 2 Ru; Ru to a spectator's O (×2)", "bonded_on_the_clean_face": "Ru to 5 Ru; C to 1 Ru (×3); C to 2 Ru", "bonds_to_the_slab_Å": {"Ru1–Ru(s)": [2.8, 2.8]}, "own_bonds_Å": {"Ru1–C2": 2.15, "Ru1–C5": 2.22, "C2–C5": 1.44, "C5–C6": 1.5, "Ru1–C10": 2.22, "C5–C10": 1.43, "Ru1–C12": 2.17, "C10–C12": 1.43, "Ru1–C13": 2.15, "C12–C13": 1.43, "C12–C16": 1.5}, "bader_charge_e": 1.19, "bader_charges_e": {"Ru1": 0.98, "C2": -0.12, "C5": -0.04, "C6": 0.04, "C10": -0.09, "C12": -0.05, "C13": -0.11, "C16": 0.03}, "work_function_eV": {"the_layer_alone": 6.83, "with_it": 5.19}, "wavenumbers_cm-1": "49 62 85 106 133 149 169 185 199 231 255 304 357 391 409 413 433 511 534 591 738 791 847 851 918 934 957 972 979 1002 1008 1013 1047 1182 1269 1344 1356 1359 1364 1410 1430 1432 1436 1439 1471 1476 2932 2938 3003 3007 3025 3040 3042 3051 3055 3113 3128", "to_the_nearest_spectators_Å": ["Ru1–O(l) 1.98", "Ru1–O(l) 2.02", "H3–O(l) 2.54"], "structure_Å": "Ru1 0.00 0.00 1.56; C2 -1.49 1.13 2.62; H3 -2.35 0.51 2.86; H4 -1.77 2.08 2.15; C5 -0.31 1.17 3.43; C6 0.31 2.48 3.82; H7 -0.04 2.73 4.83; H8 1.41 2.43 3.84; H9 0.01 3.28 3.14; C10 0.40 -0.03 3.74; H11 1.39 0.12 4.19; C12 0.14 -1.35 3.26; C13 -1.05 -1.62 2.51; H14 -2.03 -1.30 2.86; H15 -1.06 -2.55 1.95; C16 1.20 -2.40 3.44; H17 2.22 -1.99 3.41; H18 1.11 -3.20 2.69; H19 1.05 -2.88 4.43; Ru(s) 1.58 1.48 -0.21; Ru(s) 1.87 -1.03 -0.24; O(l) 1.96 0.19 1.32; O(l) -0.99 -0.09 -0.19; O(l) -3.75 -0.39 0.95"}, "notes": ["Ru(dmpd)* is bound differently on the clean face (Ru to 5 Ru; C to 1 Ru (×3); C to 2 Ru), so the two faces' values are of unlike states."], "run_times": ["a search for a fragment's layers with the learned potential PET-MAD (112 atoms): 3,385 s on 16 vCPUs (AMD EPYC).", "anneals by molecular dynamics, and relaxations with a learned potential, and not DFT (98 atoms): 121 s on one shared H100.", "relaxations with a learned potential, and not DFT, 2 runs (98 to 117 atoms): 1 to 2 s each on one shared H100.", "rev-vdW-DF2 relaxation of a slab in our DFT code, 10 runs (98 to 117 atoms): 94 to 1,025 s each on 16 vCPUs (AMD EPYC, Intel Xeon).", "rev-vdW-DF2 single point on a slab in our DFT code, with a search for lower electronic states, 4 runs (98 to 117 atoms): 41 to 1,660 s each on 16 vCPUs (AMD EPYC, Intel Xeon).", "a search for a fragment's poses with the learned potential PET-MAD (99 atoms): 1,167 s on 16 vCPUs (Intel Xeon).", "a search for a fragment's poses among spectators with the learned potential PET-MAD (117 atoms): 805 s on 16 vCPUs (AMD EPYC).", "r²SCAN+rVV10 single point on a slab in our DFT code, with a search for lower electronic states, 2 runs (98 to 117 atoms): 279 to 934 s each on 16 vCPUs (AMD EPYC, Intel Xeon).", "optB88-vdW single point on a slab in our DFT code, with a search for lower electronic states, 2 runs (98 to 117 atoms): 88 to 131 s each on 16 vCPUs (AMD EPYC).", "RPBE single point on a slab in our DFT code, with a search for lower electronic states, 2 runs (98 to 117 atoms): 89 to 127 s each on 16 vCPUs (AMD EPYC, Intel Xeon).", "rev-vdW-DF2 force constants of an adsorbate by finite differences in our DFT code, 4 runs (117 atoms): 871 to 1,106 s each on 16 vCPUs (AMD EPYC, Intel Xeon)."]}